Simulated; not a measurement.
{"defect": "a dangling bond on Ge, backed by two Ge and one Si", "passivant": "P in place of the Ge", "place": "0.5 Å into the Si₀.₂₅Ge₀.₇₅ from interface 2, relaxed Si₀.₂₅Ge₀.₇₅(001) under SiO₂", "stack": "SiO₂ on relaxed Si₀.₂₅Ge₀.₇₅(001)", "series": ["one dangling bond's passivants (at H109, a dangling bond on Ge, backed by two Ge and one Si) in a stack of SiO₂ on relaxed Si₀.₂₅Ge₀.₇₅(001), by the passivant", "P in place of the Ge on the dangling bonds in a stack of SiO₂ on relaxed Si₀.₂₅Ge₀.₇₅(001)", "P in place of the X (X is the site's own atom), at the dangling bond that H109 leaves in a stack of SiO₂ on relaxed Si₀.₇₅Ge₀.₂₅(001), and in stacks of the same bonding, by the channel's share of Ge"], "model": "The clean cell has 212 atoms and is 11.2 × 11.2 Å in the plane. It repeats 18 Å of Si₀.₂₅Ge₀.₇₅ and 12 Å of amorphous SiO₂, with no vacuum. In the plane the Si₀.₂₅Ge₀.₇₅ has r²SCAN's lattice constant (a = 5.611 Å). The alloy is ordered, but its atoms that bond to the film's anions are all Si, and those that bear H are Ge. Its band edges are those of a 16-atom cell of another order, which in r²SCAN lay within 0.06 eV (about 10% of the gap) of the mean of six random 64-atom ones. The film is one small, fully bonded network of about 2.2 g/cm³, which stands in for the glass. The channel's atoms with one, two and three bonds to O number 5, 2 and 1 at interface 1, and 4, 3 and 2 at interface 2. The cell has the bonds of a model of SiO₂ on relaxed Si₀.₅Ge₀.₅(001). That is one of 48 networks that were annealed by switching bonds under a model of springs, with four H atoms on chosen sorts of site. The learned potential PET-MAD relaxed the lowest, and r²SCAN chose among eight for a low energy, a clean gap, a small field in the channel and a usual density. The cell was aged until 47 anneals and pushes with PET-MAD proposed nothing that r²SCAN put 0.01 eV lower. r²SCAN then relaxed its atoms and its period. A real interface has many local structures, and this is only one. The alloy's order has two planes of pure Ge and two of half Ge in turn, which a trend with depth will follow.", "method": "Plane-wave PAW DFT in our DFT code, with waves that fade out about a cutoff of 510 eV and end at 561, the one k-point (¼, ¼, ¼) and 0.01 eV of Gaussian smearing. The meta-GGA r²SCAN and the screened hybrid HSE06 each relaxed all the atoms, at a fixed lattice. The learned potential PET-MAD, which knows no charge, relaxed 10 starts of the bare defect and 15 with the passivant, and proposed their forms. Rough neutral single points, and then the relaxed states' orbitals, suggested which charges could be stable with the Fermi level between about -1.6 and 2.5 eV on HSE06's scale below. No charge past ±4 was tried, nor past ±2 in a cell that differs from the clean one only by an O atom or an added H. r²SCAN relaxed the likeliest forms, and any that were built by rule, with the charge +1, 0 or −1 when bare and 0, −1 or −2 with the passivant. HSE06 relaxed the lowest of them, and further starts. Each charge's lowest state was then solved again with a free spin and a search for lower electronic states. A charge counts only if it stays at the defect, and its periodic images are removed by this study's own solution of Komsa and Pasquarello's model for layered dielectrics. The single points are only of the charges that HSE06 holds. So small a cell can't show a shallow level. A layer's band edges are calculated apart, in the same functional on a k-mesh, and lined up by the potential at its inner atoms. They are the bulk material's, and lack a thin layer's confinement, though a monolayer's are those of the lone sheet. A crystal's have r²SCAN's shift from spin–orbit coupling, which nothing else has, and a glass's lie in the tails of its bands. No energy has vibrations or temperature.", "known_errors": "Against 10 measured activation energies of H₂'s reaction with dangling bonds and of the H's loss, with zero-point terms, HSE06 was 0.35 eV off on average (16% of their size). That missed our marks, but beat predicting no change between like cases. The others' mean misses were: HISS 0.36 eV (17%), r²SCAN 0.39 eV (18%). At the Si and Ge of a channel, its barriers counted from H₂ in the gas were on average 0.33 eV too low (21%), and its energies to free an H atom 0.48 eV too high (18%). Some of the measured barriers count from H₂ dissolved in the oxide, which could move that first error by 0.1 eV (6%) either way. Those are all in Si, SiGe, SiC or SiO₂, and no other material's, passivant's or step's energy was checked. r²SCAN's anharmonic X–H stretches were on average 2.6% from 12 measured ones, some of them on free surfaces. That failed our check, as it did no better between like cases than predicting no change. Against 10 measured levels of dangling bonds at Si and SiC under SiO₂, HSE06 was 0.58 eV off on average (28% of the gap). That failed our check, as it did no better between like cases than predicting no change. On Si its +1/0 levels were on average 0.31 eV too low (28%), and its 0/−1 levels 0.13 eV too high (12%). On SiC those of a C adatom over a second-layer C, which may not be the measured centre, were 2.01 eV too high (62%). Against 46 measured levels of main-group defects in bulk crystals, placed in the middle of such stacks' channels, HSE06 gave a value for 43, and was 0.13 eV off on average (7% of the gap). That missed our marks, but beat predicting no change between like cases. Against 24 measured levels of transition metals placed likewise, HSE06 was 0.18 eV off on average (13% of the gap). That passed our check. Against 9 measured levels in insulators, which are less surely assigned, HSE06 gave a value for 7, and was 0.54 eV off on average (8% of the insulator's calculated gap), mostly too low. That missed our marks, but beat predicting no change between like cases. Against 36 measured valence offsets at insulators, HSE06 was 0.73 eV off on average (36% of their size), mostly too low. That missed our marks, but beat predicting no change between like cases. HSE06's isotropic hyperfine couplings were a median of 22% from 9 measured ones. That missed our marks, but beat predicting no change between like cases. This stack's HSE06 barrier for electrons from Si₀.₂₅Ge₀.₇₅ into amorphous SiO₂, as a mean over its interfaces, is 0.81 eV (26%) under one laboratory's measurement. A 4×4 k-mesh moved r²SCAN's formation energies of seven defects by up to 0.03 eV (about 1%) in a stack on Si that is 12 Å wide, and a Si vacancy's by 0.18 eV (about 5%) in one of 11 Å. The search for forms had one round unless the method says two, and it can miss a lower one, above all in a glass. After one round, a harder search put some charge over 0.1 eV lower in r²SCAN in 18 of 70 random defects, by 0.55 eV on average (19% of those formation energies) and up to 1.3. After two, a third round did so in 8 of 50 others, by 0.47 eV on average (23% of those formation energies) and up to 1.0. A state with fewer than two unpaired electrons had our DFT code's light search for lower electronic states, and its standard one lowered none of 180 such states. In 139 defects, VASP's r²SCAN levels on the same structures differed by 0.02 eV on average (0.8% of the first layer's HSE06 gap). In 73 cases drawn at random, a wider search from another seed found a passivated form over 0.1 eV lower in r²SCAN for 21, by up to 3.44 eV (74% of its binding energy). In 69 cases, VASP's r²SCAN binding energy on the same structures differed by 0.03 eV on average (0.5%).", "notes": ["Bare: At a level outside the gap of Si₀.₂₅Ge₀.₇₅, one of the two charges would in time give its carrier to those bands. It stays at the defect here, since this thin cell's gap is wider or its own atoms hold it.", "With the passivant: Other charges were tried only in r²SCAN, which gave none that HSE06 took up. This cell can't show a shallow level."], "conventions": "Edges, levels and orbitals count from each functional's own valence edge of Si₀.₂₅Ge₀.₇₅, where that layer comes nearest to the bare defect. A built-in field makes that edge vary with depth, which moves any energy that changes the charge. A binding energy is what it takes to remove the passivant, and a reaction energy is negative where passivation gives energy off. A solid element has its r²SCAN structure, a dense k-mesh, and no spin unless it's Cr, Mn, Fe, Co or Ni. An energy at an edge or at mid-gap has the Fermi level there in Si₀.₂₅Ge₀.₇₅, and each defect in its lowest held charge. Atoms keep their numbers in the clean stack, added ones follow those, and z runs across the layers. Each near atom is at its periodic image nearest the defect, so a bond may cross the cell's edge. An IAO charge is an atom's charge in our DFT code's intrinsic atomic orbitals.", "band_edges_eV": {"HSE06": {"Si₀.₂₅Ge₀.₇₅": {"valence": 0.0, "conduction": 0.83}, "amorphous SiO₂": {"valence": -4.38, "conduction": 3.09}}, "HISS": {"Si₀.₂₅Ge₀.₇₅": {"valence": 0.0, "conduction": 1.11}, "amorphous SiO₂": {"valence": -4.92, "conduction": 3.62}}, "TASK": {"Si₀.₂₅Ge₀.₇₅": {"valence": 0.0, "conduction": 0.82}, "amorphous SiO₂": {"valence": -4.14, "conduction": 4.36}}, "r²SCAN": {"Si₀.₂₅Ge₀.₇₅": {"valence": 0.0, "conduction": 0.48}, "amorphous SiO₂": {"valence": -3.74, "conduction": 2.62}}, "G₀W₀ from HSE06, in the bulk crystal, on HSE06's scale, with no like correction to the defect's levels": {"known_error": "G₀W₀'s edges aren't shown to be better than the hybrids'. It has no vertex terms or vibrations, its gap of Si is 1.41 eV, or 26% over the 1.12 measured at room temperature, and a start from r²SCAN made seven crystals' gaps 6 to 15% narrower.", "Si₀.₂₅Ge₀.₇₅": {"valence": -0.53, "conduction": 0.48}}}, "reaction_energy_at_mid-gap_eV": {"exchanging atoms with black P and Ge": {"HSE06": -0.91, "HISS": -1.07, "r²SCAN": -0.83}}, "effect on the gap of Si₀.₂₅Ge₀.₇₅": {"bare, it has a deep level in the gap; with the passivant, it is neutral across the gap": ["HSE06", "HISS"], "bare, it has the charge −1 across the gap, as a fixed charge or an ionised acceptor; with the passivant, it is neutral across the gap": ["r²SCAN"]}, "lowest_held_charges_as_the_Fermi_level_rises_through_that_gap": {"bare": {"HSE06": ["0", "−1"], "HISS": ["0", "−1"], "TASK": ["−1"], "r²SCAN": ["−1"]}, "passivated": {"HSE06": ["0"], "HISS": ["0"], "r²SCAN": ["0"]}}, "charge_transition_levels_eV": {"bare": {"+1/0": {"HSE06": -0.54, "HISS": -0.44, "TASK": -0.92, "r²SCAN": -0.72}, "0/−1": {"HSE06": 0.01, "HISS": 0.3, "TASK": -0.16, "r²SCAN": -0.2}}, "passivated": "No deep level was found."}, "agreement_of_the_functionals": {"all_give_the_reaction_with_the_elements_one_sign": true, "all_give_one_effect_on_the_gap": false}, "bare_at_mid-gap_in_HSE06": [{"charge": "−1", "net_spin_moment_mu_B": 0, "atoms": [{"atom": "Ge3", "bonds_angstrom": {"Si108": 2.399, "Ge12": 2.517, "Ge11": 2.541}, "bond_angles_degrees": [87.2, 96.8, 100.3], "iao_charge": -0.26, "iao_charge_in_the_clean_stack": -0.01}], "largest_move_of_a_host_atom_angstrom": {"within 5 Å": 0.47, "beyond": 0.1}, "localised_orbitals": [{"eV": -0.39, "spin": "both", "filling": 1.0, "share_on_the_near_atoms": 0.49, "largest_shares": {"Ge3": 0.27, "Ge12": 0.07, "Ge17": 0.05}}], "included_correction_for_periodic_images_eV": 0.05}], "passivated_in_HSE06": [{"charge": "0", "net_spin_moment_mu_B": 0, "atoms": [{"atom": "P213", "bonds_angstrom": {"Si108": 2.241, "Ge12": 2.394, "Ge11": 2.409}, "bond_angles_degrees": [93.7, 104.5, 107.6], "iao_charge": -0.24}], "new_bonds_angstrom": {"Ge11–P213": 2.41, "Ge12–P213": 2.39, "Si108–P213": 2.24}, "largest_move_of_a_host_atom_angstrom": {"within 5 Å": 0.24, "beyond": 0.26}, "included_correction_for_periodic_images_eV": 0.0, "near_atoms_angstrom": {"P213": [0.0, 0.0, 0.0], "Si108": [-1.57, -1.03, -1.23], "Ge12": [1.06, -1.66, 1.37], "Ge11": [-1.61, 1.05, 1.45], "O163": [-2.36, -1.99, -0.21], "O172": [-2.61, 0.06, -1.85], "O200": [-1.17, 2.15, -2.25], "O211": [-1.16, -1.97, -2.5], "Ge19": [-0.17, 2.47, 2.84], "Ge20": [2.5, -0.26, 2.81], "Si136": [-2.7, 1.62, -2.19], "Si2": [3.01, -2.67, 0.26], "O111": [3.63, 1.78, 0.01], "O110": [1.83, 3.6, 0.0], "Si8": [-2.88, 2.83, 0.38], "Ge17": [-0.32, -3.12, 2.87], "Ge24": [-3.11, -0.27, 2.96]}}], "charges_tried_and_not_held_with_the_passivant": {"r²SCAN": {"−1": "an electron lay in the stack's own empty states, wholly or in part", "−2": "an electron lay in the stack's own empty states, wholly or in part"}}, "run_times": ["r²SCAN relaxation in our DFT code, 6 runs (211 to 212 atoms): 55 to 178 s each on 16 vCPUs (AMD EPYC).", "search of the defect's forms with the learned potential PET-MAD, 2 runs (211 atoms): 161 to 167 s each on 16 vCPUs (AMD EPYC).", "r²SCAN single point with a search for lower states in our DFT code, 4 runs (211 to 212 atoms): 139 to 419 s each on 16 vCPUs (AMD EPYC).", "r²SCAN rough single points on the proposed forms in our DFT code, 2 runs (211 atoms): 39 to 84 s each on 16 vCPUs (AMD EPYC).", "HSE06 relaxation in our DFT code (212 atoms): 328 s on 16 vCPUs (AMD EPYC).", "HSE06 single point with a search for lower states in our DFT code, 4 runs (211 to 212 atoms): 36 to 41 s each on one H200.", "HSE06 relaxation in our DFT code, 3 runs (211 atoms): 19 to 26 s each on one H200.", "HISS single point with a search for lower states in our DFT code, 2 runs (211 atoms): 52 to 66 s each on one H200.", "HISS single point with a search for lower states in our DFT code, 3 runs (211 to 212 atoms): 56 to 64 s each on one H100.", "TASK single point with a search for lower states in our DFT code, 4 runs (211 to 212 atoms): 135 to 257 s each on 16 vCPUs (AMD EPYC).", "r²SCAN relaxation in our DFT code, 6 runs (211 atoms): 12 to 20 s each on one H100.", "r²SCAN single point with a search for lower states in our DFT code (211 atoms): 12 s on one H100.", "HSE06 relaxation in our DFT code (211 atoms): 16 s on one H100.", "HSE06 single point with a search for lower states in our DFT code (211 atoms): 37 s on one H100."]}